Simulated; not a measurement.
{"formula": "Sn4Se3S", "space_group": "P2/c", "property": "band gap", "method": {"name": "HSE06, without phonons or spin–orbit coupling, but for the values that name the coupling", "program": "dft", "known_error": "In our tests HSE06 closed several narrow gaps, of up to 0.3 eV, and an optical one of 0.75 eV. A zero can also be false where the real crystal has a lower symmetry."}, "notes": ["The calculation keeps the crystal's symmetry, so it could miss a gap that needs orbitals or charges to order, or atoms to pair.", "The change that spin–orbit coupling makes to the gap is from HSE06 made self-consistent with it.", "A gap that the coupling opens usually lies between inverted bands.", "The remaining notes are on the crystal's structure and ground state.", "The ground state's two gaps alone don't show whether spin–orbit coupling has inverted the bands."], "caution": "The crystal's structure or ground state is in some doubt; see the notes after the results.", "values": {"band_gap_eV": 0.0, "band_gap_with_spin_orbit_eV": 0.1}, "measured": ["Measured on Sn4Se3S (alloy, Pnma): band gap 0.94 eV (300 K).", "Measured on Sn4Se3S (alloy, Pnma): band gap 0.99 eV (77 K)."], "structure": {"cell": {"a": 7.249, "b": 8.463, "c": 7.277, "beta": 109.71}, "sites": [["Sn", "4g", 0.2572, 0.1353, 0.0081], ["Sn", "4g", 0.2532, 0.3723, 0.4949], ["Se", "2e", 0, 0.1365, 0.25], ["Se", "2e", 0, 0.625, 0.25], ["Se", "2f", 0.5, 0.8743, 0.25], ["S", "2f", 0.5, 0.3597, 0.25]], "relaxed_in": "r²SCAN+rVV10", "starting_structure": "a calculated one from the Alexandria database"}, "ground_state": {"method": "r²SCAN+rVV10", "program": "dft", "energy_above_hull_meV_per_atom": 58, "band_gap_eV": 0.0, "band_gap_with_spin_orbit_eV": 0.08, "magnetic_order": "none"}, "notes_on_the_results": {"notes": ["The bands touch, cross or nearly do, so any gap is under 0.05 eV.", "The band edges aren't followed once the gap has closed, so how far the bands overlap or have crossed is unknown.", "The remaining notes are on the crystal's structure and ground state.", "Started from a learned potential's guess instead, DFT relaxes the crystal into another form, with space group P2/c and 26.54 Å³ per atom, which is 4 meV per atom lower.", "Another structure of this formula, one from OQMD in space group Pm, lies 54 meV per atom below the crystal.", "The ground state's bands, in r²SCAN+rVV10, touch or overlap only slightly, and that functional can close a real gap."]}, "run_times": {"this_property": ["HSE06 single point with band energies, 4 runs (16 atoms, 40 k-points): from 31 s (bands at 15 k-points) to 58 s (bands at 6 k-points) on 32 vCPUs, summing to 2.7 min.", "HSE06+SOC single point with band energies, 4 runs (16 atoms, 40 k-points): from 10 min to 32 min (both of those: bands at 15 k-points) on 16 vCPUs, summing to 93 min.", "Together these used 26 vCPU-hours."]}}